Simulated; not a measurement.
{"material": "amorphous Ti₈₈Hf₁₂ oxide", "family": "optical oxide films and glasses", "design": {"base": "Ti", "second": "Hf", "second_percent": 12, "third": null, "third_percent": 0, "fourth": null, "fourth_percent": 0}, "nominal_atomic_percent": {"Hf": 4.0, "O": 66.67, "Ti": 29.33}, "method": "One cell of this glass, which learned potentials quenched from the melt and DFT then relaxed. One cell's values scatter about the glass's. Springs kept the hot anions from pairing. So fast a quench leaves more disorder than a real glass has, and the composition may really crystallise or unmix. VASP then calculated the cells in r²SCAN+rVV10 at one k-point, without spin. A cell counts as relaxed if no force is over 0.15 eV/Å. A learned potential proposes how the ions follow a strain or a field, and directions in which it slides are pinned. That can leave one cell's modulus a fifth too high. The moduli are Voigt's averages, an upper bound. Neighbours are counted within 1.32 times the cation's usual distance to its three nearest anions, and their means are over the cations. The mean bond length averages each kind of bond's median. The formation energy is from the elements' crystals and molecules, whose runs had their own cutoff and k-meshes, with no correction. The electrons' responses are plain r²SCAN's. The spectrum is of independent electrons on a finer mesh, with the empty bands raised by HSE06's shift. Tauc's line is fitted where α is 30,000 to 200,000 per cm, and no gap is given where it ends well below the cells' lowest transitions. The index is at 633 nm, from ε∞ in a finite field, with that spectrum's dispersion.", "check_against_measurements": {"summary": "Against measurements on dense films and bulk glasses of oxides and oxynitrides, this method's mean error, and its root-mean-square error in a change, were: density 1% low and 5% (45 cases); Young's modulus 18% low and 21% (29 cases); index 1% high and 3% (34 cases); dielectric constant κ 3% low and 37% (76 cases); Tauc gap 13% low and 23% (31 cases, and 1 with no value). Over amorphous materials of all sorts, they were 1% high and 2% for 50 bond lengths, and 1% high and 13% for 53 coordination numbers. No formation energy or thermal conductivity was compared.", "properties": {"density": {"bar": "met", "least_change_taken_as_resolved": "12%"}, "Young's modulus": {"bar": "missed, with an error in a change of 21% (23% among films), against a bar of 11% and 64% for predicting no change", "least_change_taken_as_resolved": "26%"}, "refractive index": {"bar": "missed, with an error in a change of 4.1% among films, against a bar of 3.5% and 19% for predicting no change", "least_change_taken_as_resolved": "7%"}, "dielectric constant κ": {"bar": "missed, with an error in a change of 37% (45% among films), against a bar of 15% and 90% for predicting no change", "least_change_taken_as_resolved": "57%"}, "Tauc gap": {"bar": "missed, with an error in a change of 23%, against a bar of 9% and 39% for predicting no change", "least_change_taken_as_resolved": "26%"}, "mean bond length": {"bar": "missed, with an error in a change of 2.7% among films, against a bar of 2% and 22% for predicting no change", "least_change_taken_as_resolved": "4%"}, "mean coordination number": {"bar": "missed, with an error in a change of 13% (15% among films), against a bar of 10% and 69% for predicting no change", "least_change_taken_as_resolved": "17%"}}}, "atoms_in_the_cell": {"Hf": 4, "O": 66, "Ti": 29}, "density_g_per_cm3": 4.599, "youngs_modulus_gpa": 127.514, "mean_coordination": 5.727, "mean_bond_length_angstrom": 1.949, "formation_energy_ev_per_atom": -3.356, "bulk_modulus_gpa": 124.689, "shear_modulus_gpa": 47.954, "failures": [], "structure_from_the_learned_potential": {"cubic_cell_side_angstrom": 10.452, "positions_angstrom": {"Hf": [[9.818, 6.394, 2.849], [4.326, 2.116, 0.429], [7.114, 2.294, 9.078], [3.882, 5.762, 10.117]], "O": [[3.586, 2.141, 2.383], [5.848, 3.137, 7.449], [1.94, 0.173, 8.119], [6.041, 3.98, 2.502], [1.527, 3.134, 3.807], [6.033, 3.138, 0.099], [8.406, 10.37, 2.916], [0.971, 3.182, 1.103], [3.057, 6.998, 7.54], [7.389, 0.603, 0.044], [1.31, 5.497, 2.579], [8.789, 4.798, 2.163], [9.44, 2.148, 4.679], [10.36, 10.319, 5.282], [3.721, 4.596, 8.357], [7.073, 3.439, 4.886], [2.48, 0.695, 4.647], [7.522, 4.404, 8.701], [9.972, 10.23, 0.559], [6.305, 8.615, 0.752], [5.646, 8.149, 6.199], [9.158, 4.394, 6.339], [4.503, 9.725, 4.188], [7.871, 0.348, 5.496], [3.55, 4.944, 3.44], [4.062, 7.311, 0.969], [9.932, 5.2, 10.2], [6.624, 5.723, 0.464], [7.966, 2.316, 2.339], [4.33, 9.272, 9.037], [8.378, 6.36, 4.514], [0.322, 1.698, 9.312], [5.976, 1.06, 3.994], [3.031, 1.838, 9.486], [2.503, 4.822, 6.08], [8.225, 2.32, 7.352], [9.044, 8.217, 6.296], [5.337, 0.394, 6.685], [4.393, 2.991, 4.878], [8.672, 2.788, 0.039], [7.505, 6.165, 6.913], [4.54, 0.085, 0.951], [0.139, 8.504, 8.893], [10.255, 8.458, 3.409], [7.088, 9.191, 8.481], [0.301, 6.043, 4.749], [5.374, 6.698, 8.807], [5.837, 6.446, 3.544], [2.442, 9.149, 2.613], [3.343, 2.142, 7.059], [0.303, 6.272, 7.562], [2.666, 7.42, 4.693], [8.608, 7.182, 9.246], [0.519, 0.662, 2.719], [0.669, 1.992, 6.487], [3.537, 4.142, 0.766], [3.353, 9.375, 6.598], [1.981, 6.228, 9.719], [1.149, 3.903, 8.584], [7.173, 8.631, 4.402], [5.507, 5.167, 5.829], [9.473, 0.006, 7.987], [8.122, 7.323, 2.094], [1.874, 9.523, 0.233], [0.182, 7.509, 1.135], [5.403, 1.092, 9.127]], "Ti": [[9.481, 6.114, 6.152], [0.778, 1.585, 4.309], [8.84, 8.704, 8.038], [6.477, 7.104, 1.763], [7.691, 1.913, 4.122], [0.685, 9.428, 1.942], [2.21, 3.91, 2.245], [10.425, 3.45, 10.12], [5.263, 4.538, 3.991], [6.723, 6.948, 5.125], [4.456, 8.012, 7.622], [1.67, 2.201, 8.058], [0.159, 6.843, 9.913], [0.652, 10.249, 9.321], [7.346, 4.194, 6.633], [3.931, 0.51, 7.908], [4.112, 1.438, 3.959], [8.649, 0.791, 1.388], [7.145, 6.11, 9.051], [7.484, 3.938, 1.357], [6.084, 9.79, 9.881], [4.302, 3.782, 6.786], [2.137, 5.756, 4.457], [9.43, 1.212, 6.526], [6.09, 9.984, 5.297], [2.908, 9.263, 4.848], [1.94, 5.512, 7.745], [3.453, 9.076, 1.05], [9.048, 9.321, 4.532]]}}, "structure_relaxed_by_dft": {"cubic_cell_side_angstrom": 10.447, "positions_angstrom": {"Hf": [[9.845, 6.4, 2.839], [4.323, 2.131, 0.424], [7.099, 2.297, 9.061], [3.87, 5.756, 10.1]], "O": [[3.585, 2.137, 2.377], [5.841, 3.142, 7.455], [1.946, 0.17, 8.126], [6.03, 3.939, 2.485], [1.545, 3.132, 3.817], [6.025, 3.163, 0.074], [8.405, 10.38, 2.922], [0.954, 3.178, 1.106], [3.045, 6.999, 7.54], [7.376, 0.6, 0.037], [1.319, 5.483, 2.57], [8.748, 4.833, 2.181], [9.437, 2.158, 4.673], [10.339, 10.318, 5.289], [3.706, 4.586, 8.345], [7.061, 3.435, 4.871], [2.478, 0.691, 4.655], [7.529, 4.409, 8.691], [9.956, 10.216, 0.567], [6.225, 8.596, 0.781], [5.64, 8.127, 6.187], [9.156, 4.388, 6.309], [4.495, 9.726, 4.186], [7.868, 0.354, 5.483], [3.566, 4.931, 3.431], [3.988, 7.299, 0.942], [9.918, 5.2, 10.232], [6.653, 5.733, 0.473], [7.961, 2.316, 2.323], [4.326, 9.272, 9.022], [8.412, 6.42, 4.508], [0.306, 1.701, 9.301], [5.969, 1.065, 3.99], [3.004, 1.866, 9.498], [2.517, 4.819, 6.074], [8.206, 2.324, 7.337], [9.053, 8.215, 6.311], [5.341, 0.366, 6.686], [4.393, 2.987, 4.882], [8.651, 2.792, 0.028], [7.512, 6.161, 6.893], [4.536, 0.094, 0.936], [0.129, 8.512, 8.906], [10.266, 8.459, 3.415], [7.059, 9.134, 8.507], [0.328, 6.037, 4.74], [5.36, 6.685, 8.803], [5.888, 6.408, 3.546], [2.442, 9.149, 2.626], [3.345, 2.131, 7.054], [0.289, 6.267, 7.567], [2.7, 7.4, 4.696], [8.62, 7.161, 9.241], [0.532, 0.657, 2.731], [0.669, 1.988, 6.492], [3.528, 4.139, 0.761], [3.349, 9.372, 6.587], [1.965, 6.207, 9.694], [1.123, 3.903, 8.578], [7.166, 8.631, 4.411], [5.522, 5.159, 5.826], [9.447, 0.009, 7.99], [8.169, 7.386, 2.068], [1.879, 9.541, 0.245], [0.219, 7.507, 1.14], [5.385, 1.094, 9.125]], "Ti": [[9.498, 6.113, 6.13], [0.776, 1.592, 4.317], [8.826, 8.7, 8.048], [6.528, 7.106, 1.79], [7.694, 1.903, 4.103], [0.688, 9.427, 1.944], [2.211, 3.894, 2.23], [10.406, 3.454, 10.11], [5.282, 4.516, 3.979], [6.724, 6.931, 5.157], [4.453, 8.01, 7.614], [1.681, 2.21, 8.072], [0.16, 6.836, 9.904], [0.649, 10.252, 9.331], [7.346, 4.184, 6.624], [3.924, 0.503, 7.893], [4.093, 1.438, 3.961], [8.634, 0.79, 1.383], [7.138, 6.11, 9.056], [7.482, 3.942, 1.34], [6.059, 9.788, 9.897], [4.3, 3.778, 6.771], [2.163, 5.737, 4.446], [9.431, 1.215, 6.526], [6.095, 9.992, 5.27], [2.899, 9.247, 4.839], [1.936, 5.515, 7.736], [3.453, 9.071, 1.067], [9.036, 9.298, 4.533]]}}, "run_times": ["melt and quench on the learned potential PET-MAD-S 1.6, 6 runs (99 atoms): 3,578 to 5,046 s each on 4 vCPUs (Intel Xeon).", "r²SCAN+rVV10 relaxation in VASP, 6 runs (99 atoms): 529 to 4,996 s each on 16 vCPUs (AMD EPYC, Intel Xeon).", "r²SCAN response to a field in VASP, 4 runs (99 atoms): 1,376 to 2,299 s each on 16 vCPUs (AMD EPYC).", "r²SCAN+rVV10 force constants in VASP, 4 runs (99 atoms): 651 to 1,149 s each on 16 vCPUs (AMD EPYC, Intel Xeon).", "r²SCAN+rVV10 elastic constants in VASP, 6 runs (99 atoms): 952 to 1,590 s each on 16 vCPUs (AMD EPYC, Intel Xeon).", "HSE06 levels in VASP, 4 runs (99 atoms): 233 to 337 s each on 16 vCPUs (AMD EPYC, Intel Xeon).", "r²SCAN optical spectrum in VASP, 4 runs (99 atoms): 618 to 949 s each on 16 vCPUs (AMD EPYC, Intel Xeon)."]}